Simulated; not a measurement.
{"formula": "MgAu2Zn3", "space_group": "Immm", "property": "relaxed structure and formation energy", "method": {"name": "r²SCAN", "program": "our DFT code", "known_error": "On alloys and other crystals with few anions or none in our tests, it missed measured formation enthalpies by 0.05 eV per atom and volumes by 1.5% on average. Its competing phases and elements may have used any of our builds. Put on one zero, their energies agreed within 0.13 meV per atom in nine of ten, but about one magnetic run in fifty ended in another state."}, "notes": ["The values with spin–orbit coupling rest on a further run, with no atom moved. All the others leave it out. In our tests on six compounds, our DFT code and VASP differed by 0.01 eV per atom on average in the coupling's effect on the formation energy.", "The hull is built from a list of measured and predicted phases of these elements, in the same method. Most of those were relaxed by a learned potential and then loosely by DFT, which in a few left the potential's cell as it was.", "In our tests the cohesive energies of 22 transition metals missed by 0.4 eV per atom on average, and a compound carries its elements' errors in proportion.", "The states at the Fermi level are averaged over about 0.1 eV.", "A label such as Au1 counts that element's sites, in the structure's order.", "The formation energy is relative to hcp Mg, fcc Au and hcp Zn.", "Our list of phases has no other structure of this formula, so none was compared."], "caution": "Some of these results are doubtful; see the notes after them.", "structure": {"cell": {"a": 3.354, "b": 9.356, "c": 12.911}, "sites": [["Mg", "4i", 0, 0, 0.3589], ["Au", "4g", 0, 0.3524, 0], ["Au", "4j", 0.5, 0, 0.1857], ["Zn", "4h", 0, 0.3642, 0.5], ["Zn", "8l", 0, 0.2191, 0.1749]], "relaxed_in": "r²SCAN", "before_relaxation": {"source": "a calculated one from the Alexandria database", "space_group": "Immm", "cell": {"a": 3.926, "b": 8.851, "c": 12.409}, "sites": [["Mg", "4i", 0, 0, 0.3717], ["Au", "4g", 0, 0.3434, 0], ["Au", "4j", 0.5, 0, 0.2039], ["Zn", "4h", 0, 0.3559, 0.5], ["Zn", "8l", 0, 0.2038, 0.1826]]}}, "values": {"formation_energy_eV_per_atom": -0.279, "energy_above_hull_meV_per_atom": 45, "cohesive_energy_eV_per_atom": 2.44, "band_gap_eV": 0.0, "states_at_fermi_level_per_eV_per_atom": 0.29, "unenhanced_sommerfeld_coefficient_mJ_per_K2_per_mol_of_atoms": 0.68, "density_g_per_cm3": 10.07, "volume_Å3_per_atom": 16.88, "magnetic_order": "none", "formation_energy_with_spin_orbit_eV_per_atom": -0.294, "band_gap_with_spin_orbit_eV": 0.0, "states_at_fermi_level_with_spin_orbit_per_eV_per_atom": 0.28, "dimensions_of_bonding": 3, "is_polar": false, "nearest_neighbours_Å": {"Zn–Zn": 2.54, "Au–Zn": 2.58, "Mg–Au": 2.79}, "neighbours": {"Mg": "6 Au (2 at 2.79 and 4 at 2.84 Å), 6 Zn (2 at 3.14 and 4 at 3.15 Å) and 2 Mg at 3.35 Å", "Au1": "4 Zn (2 at 2.58 and 2 at 2.63 Å), 1 Au at 2.76 Å and 4 Mg at 2.84 Å", "Au2": "8 Zn (4 at 2.65, 2 at 2.71 and 2 at 3.19 Å) and 2 Mg at 2.79 Å", "Zn1": "5 Zn (1 at 2.54 and 4 at 2.92 Å) and 4 Au (2 at 2.63 and 2 at 2.71 Å)", "Zn2": "4 Au (1 at 2.58, 2 at 2.65 and 1 at 3.19 Å), 4 Zn (2 at 2.63 and 2 at 2.92 Å) and 3 Mg (1 at 3.14 and 2 at 3.15 Å)"}, "lowest_mixture_of_other_formulas": [{"formula": "AuZn3", "space_group": "Pm-3n", "share_of_atoms": 0.667, "formation_energy_eV_per_atom": -0.18, "structure_is_from": "the Materials Project"}, {"formula": "MgAu", "space_group": "Pm-3m", "share_of_atoms": 0.333, "formation_energy_eV_per_atom": -0.61, "structure_is_from": "the Materials Project"}], "energy_above_that_mixture_meV_per_atom": 45}, "notes_on_the_results": {"notes": ["DFT reaches this structure both by itself and after a learned potential has taken the relaxation's first steps. No distortion of lower symmetry was looked for, except any that an order of spins or orbitals brings, so the crystal may be unstable against one.", "The crystal's relaxation moved far from the starting structure.", "No lower state came from starting with parallel spins."]}, "run_times": {"relaxation_and_ground_state": ["The learned potential PET-MAD, first guess at the structure, which DFT may not use (12 atoms): 11 s on 4 vCPUs (Intel Xeon).", "Our DFT code, r²SCAN single point, 6 runs (12 atoms): from 18 s (48 k-points, spin-polarised) to 36 s (432 k-points) on 4 vCPUs (Intel Xeon), summing to 2.6 min.", "Our DFT code, r²SCAN relaxation, 2 runs (12 atoms): 24 s (192 k-points, 9 steps) and 26 s (432 k-points, 6 steps) on 16 vCPUs (Intel Xeon).", "Our DFT code, r²SCAN relaxation, 2 runs (12 atoms, 81 k-points): 21 s (2 steps) and 33 s (11 steps) on 4 vCPUs (Intel Xeon).", "Our DFT code, r²SCAN single point with band energies (12 atoms, 216 k-points, bands at 204 k-points): 22 s on 16 vCPUs (Intel Xeon).", "Our DFT code, r²SCAN single point with density of states (12 atoms, 81 k-points, 648-point k-mesh for the density of states): 13 s on 16 vCPUs (Intel Xeon).", "Our DFT code, r²SCAN+SOC single point with density of states (12 atoms, 81 k-points, 648-point k-mesh for the density of states): 33 s on 16 vCPUs (Intel Xeon).", "Together these used 46 vCPU-minutes."]}}